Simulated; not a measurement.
{"property": "adsorption energy", "adsorbate": "AlEt3", "adsorbate_name": "triethylaluminium", "adsorbate_formula": "C6H15Al", "surface": "a free monolayer of h-BN", "series": ["Adsorption of compounds of Al on a free monolayer of h-BN, changing the ligands", "Adsorption of AlEt3 on layered materials, changing the material"], "definition": "The energy of the slab with one adsorbate, less those of the relaxed clean slab and the free adsorbate, so that a negative one means binding. It has no zero-point, thermal or spin–orbit term.", "method": "Plane-wave PAW DFT, with a dipole correction and Gaussian smearing of 0.01 eV, extrapolated to none. r²SCAN+rVV10 relaxed the slabs at a cutoff of 570 eV with the Γ point. rev-vdW-DF2, RPBE-D3, HSE06-D3 and ωB97M-V are self-consistent single points on those structures, at 510 eV (570 for ωB97M-V). D3 is the dftd3 library's, with zero damping for RPBE and Becke–Johnson damping for HSE06. The free adsorbate is in a box, at Γ, relaxed from a conformer that the learned potential OrbMol chose. The DFT code's cutoffs are the middle of a smooth edge, and its single points have its search for lower electronic states. The slab's runs have no spin, and that with the adsorbate was tested for a magnetic state.", "slab": "The sheet has the bulk crystal's lattice, and one atom is held so that it can't drift. Its cell has 25 B and 25 N, and one adsorbate on one side, which is 0.74 per nm².", "search": "The learned potential PET-MAD with D3 and another learned potential proposed poses from 240 starts and 48 further moves. DFT took a few steps in 10 trials, and went on to relax 4. The search was for the whole molecule, and didn't look for its reactions, whose products may lie much lower. Starts were put in contact, so a barrier may lie between the gas and a structure here.", "known_errors": "Against 9 measured energies of hydrocarbons, N₂ and CO on graphite or graphene, r²SCAN+rVV10 passed our check. It missed them by 0.01 eV on average (3% of their mean), and changes between like cases by 0.02 eV (7%). The other methods' errors in the energies were 6% in rev-vdW-DF2 and 6% in RPBE-D3. None of those adsorbates had Al, so this case counts as unchecked. In 76 adsorptions of molecules on silicon and, less often, its oxide and nitride, mostly weak ones, the mean differences from our values corrected to CCSD(T) were 8% (0.05 eV) for r²SCAN+rVV10, 10% for rev-vdW-DF2, 12% for ωB97M-V, 15% for RPBE-D3 and 17% for HSE06-D3. In 70 random cases, two searches that were at least as thorough as this one differed by over 0.05 eV in five (by up to 1.2 eV, or about 50%), and in a sixth only one of them found a minimum with the molecule whole. So a lower structure is missed in a few per cent or more. In 25 cases, 1.3 to 2 times the area moved the energy by 0.02 eV on average (1%), and 0.19 at most. In 27 cases on nine crystalline faces, a slab half as thick again moved it by 0.01 eV on average (1%) and 0.08 at most, but on rutile TiO₂(110) the thickness moved it by up to 0.3 eV (12%).", "notes": ["The energies count from a single molecule, but its vapour can be largely dimers or larger clusters, from which it would bind less strongly."], "adsorption_energy_eV": {"r²SCAN+rVV10": -0.7, "rev-vdW-DF2": -0.66, "RPBE-D3": -0.65, "HSE06-D3": -0.73, "ωB97M-V": -0.83}, "agreement": "The 5 functionals agree on the sign. They span 0.18 eV, or 26% of r²SCAN+rVV10's value.", "log10_of_the_desorption_rate_per_s": {"about": "Only an estimate, which takes the binding energy for the barrier. Its prefactor of 1e16 per second is assumed, and could be off by two or three powers of ten. Each 0.1 eV of error in the energy is about another, and r²SCAN+rVV10 mostly binds too strongly, so the true rate is probably higher, and may lie outside the range. A reaction may come first.", "150 °C": {"r²SCAN+rVV10": 8, "range_over_the_functionals": [6, 8]}, "300 °C": {"r²SCAN+rVV10": 10, "range_over_the_functionals": [9, 10]}}, "in_r²SCAN+rVV10": {"geometry": {"about": "A bond here is a distance within 0.4 Å of the sum of two covalent radii, or 0.3 Å with H.", "binding": "No atom of it is within bonding distance of the surface, and it has no ordinary hydrogen bond.", "pair_that_comes_nearest_to_a_bond_ang": {"adsorbate Al to surface N": 3.04}, "height_of_its_lowest_Al_over_the_outermost_B_and_N_ang": 3.19, "largest_move_in_the_slab_but_for_H_ang": {"N": 0.12}, "shortest_distance_to_its_periodic_images_ang": 6.19}, "parts_of_the_energy_eV": {"straining_the_slab": 0.04, "straining_the_adsorbate": 0.05, "between_its_periodic_images_without_the_slab": 0.0, "joining_the_two_in_those_shapes": -0.79}, "rVV10's_term_within_the_whole_eV": -0.43, "bader_charges_e": {"net_on_the_adsorbate's_atoms": -0.02}, "dipole_of_the_free_adsorbate_debye": 0.01, "shift_of_the_vacuum_level_on_adsorption_eV": 0.17, "structure": {"about": "In Å, from the slab's nearest atom, with z along the outward normal.", "cell_ang": [[12.503, 0.0, 0.0], [-6.251, 10.828, 0.0], [0.0, 0.0, 21.0]], "adsorbate": ["Al 0.01 -2.87 3.19", "C -2.08 -0.76 3.41", "C -0.57 -1.00 3.37", "H -2.34 0.30 3.48", "H -2.58 -1.15 2.53", "H -2.53 -1.26 4.27", "H -0.11 -0.64 4.30", "H -0.10 -0.38 2.59", "C -0.77 -5.74 3.42", "C -1.32 -4.31 3.38", "H -1.56 -6.50 3.50", "H -0.18 -5.98 2.54", "H -0.11 -5.88 4.28", "H -2.10 -4.22 2.60", "H -1.86 -4.10 4.31", "C 2.89 -2.12 3.42", "C 1.92 -3.31 3.38", "H 2.80 -1.50 2.53", "H 2.68 -1.47 4.27", "H 3.94 -2.43 3.49", "H 2.00 -3.88 4.31", "H 2.23 -4.03 2.61"], "nearest_atoms_of_the_slab": ["B 0.00 0.00 0.00", "B 2.50 -4.33 0.01", "B -2.50 -4.33 0.00", "B -2.50 0.00 -0.02", "B 3.75 -2.17 -0.02", "B -1.25 -6.50 -0.01", "N 3.75 -0.72 -0.03", "N 0.00 -7.22 -0.01", "N -3.75 -0.72 -0.03", "N -1.25 -5.05 0.00", "N 2.50 -2.89 -0.01", "N -1.25 -0.72 -0.01", "N 1.25 -0.72 0.01", "N -2.50 -2.89 0.01", "N 1.25 -5.05 0.03", "B 1.25 -6.50 0.00", "B 2.50 0.00 -0.02", "B -3.75 -2.17 -0.01", "B 0.00 -4.34 0.06", "B -1.26 -2.16 0.05", "B 1.26 -2.16 0.05", "N 0.00 -2.89 0.14", "N 0.00 1.44 -0.01", "N 3.75 -5.05 0.00", "N -3.75 -5.05 0.00", "N -2.50 1.44 -0.01", "N 5.00 -2.89 -0.02", "N -2.50 -7.22 -0.01"]}}, "orbital_levels_from_the_vacuum_eV": {"about": "A thin slab's edges differ from a thick crystal's, and may be those of either face. An empty level within 1.2 eV of the vacuum is left out.", "r²SCAN+rVV10": {"clean_slab_over_the_whole_zone": {"highest_filled": -6.03}, "free_adsorbate": {"highest_filled": -5.91}, "clean_slab_on_the_mesh": {"highest_filled": -6.44}, "with_the_adsorbate_on_the_mesh": {"highest_filled": -5.88, "shares_of_those_on_the_adsorbate": [0.99]}}, "HSE06": {"clean_slab_over_the_whole_zone": {"highest_filled": -6.57}, "free_adsorbate": {"highest_filled": -6.54}, "clean_slab_on_the_mesh": {"highest_filled": -7.0}, "with_the_adsorbate_on_the_mesh": {"highest_filled": -6.47, "shares_of_those_on_the_adsorbate": [0.99]}}}, "runs_below": "They are those on the slab with its adsorbate, and any that ran out of memory. The references' had like inputs, and are left out with their warnings. The first steps were stopped after six on purpose, which the DFT code can call a failure.", "run_times": ["relaxations with a learned potential, and not DFT (72 atoms): 32 s on one shared H100.", "search for poses with the learned potential PET-MAD-S 1.6.0 and D3 (72 atoms): 1,172 s on 16 vCPUs (AMD EPYC).", "r²SCAN+rVV10 first steps from several poses in the DFT code, 3 runs (72 atoms): 120 to 456 s each on 8 vCPUs (AMD EPYC, Intel Xeon).", "r²SCAN+rVV10 relaxation, 4 runs (72 atoms): 21 to 58 s each on 8 vCPUs (AMD EPYC, Intel Xeon).", "r²SCAN+rVV10 single point, 2 runs (72 atoms): 53 to 85 s each on 8 vCPUs (AMD EPYC).", "rev-vdW-DF2 and RPBE single points (72 atoms): 100 s on 8 vCPUs (Intel Xeon).", "HSE06 single point (72 atoms): 119 s on 8 vCPUs (AMD EPYC).", "ωB97M-V single point (72 atoms): 367 s on 8 vCPUs (AMD EPYC)."]}